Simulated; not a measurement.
{"formula": "CsCe2Se6", "space_group": "Immm", "property": "orbital make-up of the electronic states", "method": {"name": "r²SCAN+rVV10, with Löwdin's projections of the states", "program": "our DFT code", "known_error": "In our tests on 61 crystals, our DFT code and VASP agreed within 0.05 eV on a centre and 1 point on a share nine times in ten, but another choice of orbitals often changes a share by 10 to 60% of itself, and typically moves a centre by 0.1 eV, or by 0.3 for an early metal's d and 0.7 for a metal's p."}, "notes": ["Our DFT code projects the states on free atoms' orbitals, made orthogonal by Löwdin's method, and our own script averages over energy, so counts and shares are approximate.", "A shell's centre is the mean energy of the middle 80% of its filled states, over all its element's atoms, and its marks are the means around their 10% and 90% points. Its count includes its share of the bonds, so a formally empty shell has one too.", "Energies are from the Fermi level, and states are counted down to −12 eV, or −17 for Cs 5p, Ce 5d and Se 4p. A shell may have gaps between its marks, so its centre is a mean and needn't be a level. Weight in a distant band can pull a mark far out, and the centre too.", "Densities of states are of both spins, and are converged to about 5%, except beside narrow peaks and in dips. Those at the Fermi level are averaged over about 0.1 eV, so beside a steep edge they take in its tail.", "The empty d shell of Cs isn't projected on, though those of Ca, Sr and Ba are. So the other atoms' figures take in part of that weight, and can read up to about a fifth higher than they would beside one of those three.", "The rest of the states lies in shells that aren't named, such as most elements' outer s, or in no orbital, as between the atoms. Most metals' empty p shells aren't projected on, so their neighbours' counts and shares take in part of that weight.", "The d shell of Ce is wide enough to take in part of the neighbours' states, so its weight in the filled states and at the Fermi level can be too high.", "These states are calculated without spin–orbit coupling, which would split Ce 4f, Cs 5p and Se 4p.", "The remaining notes are on the crystal's structure and ground state.", "r²SCAN leaves the 4f electron of trivalent Ce at the Fermi level, which can make an insulator a metal. A partly filled 4f shell has several states in r²SCAN, and a calculation can end in one that is up to 0.1 eV per atom above the lowest.", "r²SCAN+rVV10 can give a metal moments that are too large, or that the real one lacks, and can choose the wrong order."], "structure": {"cell": {"a": 4.229, "b": 5.733, "c": 22.79}, "sites": [["Cs", "2a", 0, 0, 0], ["Ce", "4j", 0.5, 0, 0.3124], ["Se", "4i", 0, 0, 0.2233], ["Se", "8l", 0, 0.2058, 0.3909]], "relaxed_in": "r²SCAN+rVV10", "starting_structure": "a calculated one, made by putting other elements into a structure from the Materials Project or the Crystallography Open Database and relaxing it with the learned potential PET-OMat"}, "values": {"filled_shells": {"Cs 5p": {"electrons_per_atom": 6.0, "centre_eV": -8.9, "lower_mark_eV": -9.2, "upper_mark_eV": -8.7}, "Ce 5d": {"electrons_per_atom": 2.0, "centre_eV": null, "lower_mark_eV": null, "upper_mark_eV": -1.4}, "Ce 4f": {"electrons_per_atom": 1.1, "centre_eV": -0.83, "lower_mark_eV": -2.3, "upper_mark_eV": 0.0}, "Se 4p": {"electrons_per_atom": 4.4, "centre_eV": -2.75, "lower_mark_eV": -4.6, "upper_mark_eV": -1.2}}, "states_at_the_fermi_level_per_eV_per_atom": 0.57, "mean_states_per_eV_per_atom_in_ranges_from_the_fermi_level": {"−1.5 to 0 eV": 0.61, "−0.3 to 0 eV": 0.37, "0 to 0.3 eV": 0.38, "0 to 1.5 eV": 1.8}, "shares_at_the_fermi_level_percent": {"Ce 4f": 96, "Se 4p": 2, "Ce 5d": 1, "the rest": 1}, "states_at_the_fermi_level_per_eV_per_atom_of_its_element": {"Ce 5d": 0.037, "Ce 4f": 2.48, "Se 4p": 0.017}}, "ground_state": {"method": "r²SCAN+rVV10", "program": "our DFT code", "energy_above_hull_meV_per_atom": 0, "magnetic_order": "antiferromagnetic"}, "notes_on_the_results": {"notes": ["Part of Ce 5d lies far down, among the s bands, which pull its lower mark down to −12.0 eV, and can pull its centre too, which comes out at −3.66 eV, so neither is given as a value.", "Within 1.5 eV of the Fermi level the density of states, per eV and atom and averaged over about 0.1 eV, is highest (4.04) at +0.80 eV. It stays above half of that from +0.63 to +1.13 eV. Unaveraged, it is under 0.002, as in a gap or a very light band, from about −0.97 to −0.12 eV.", "The remaining notes are on the crystal's structure and ground state.", "An estimate puts this formula's other structure higher. It rests on a stored DFT result in our DFT code's r²SCAN, shifted by a fit to the scale of our DFT code's r²SCAN+rVV10. Only the shift depends on a structure that a learned potential relaxed."]}, "run_times": {"this_property": ["Our DFT code, r²SCAN+rVV10 single point with density of states (18 atoms, 162 k-points, 576-point k-mesh for the density of states, spin-polarised): 2.8 min on 16 vCPUs (Intel Xeon)."]}}